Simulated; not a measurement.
{"formula": "TiCoSi", "space_group": "Pnma", "property": "vacancy", "of": {"defect": "Ti vacancy", "charge": 0}, "method": {"name": "r²SCAN supercell, relaxed in a fixed cell", "program": "dft", "known_error": "In 25 pure metals the vacancy's energy was 0.3 eV from the measured one on average and up to 1.1 eV off; no alloy or metallic compound was checked, and of magnetic compounds only two oxides, whose O vacancies were 0.3 and 0.9 eV too high."}, "notes": ["It is in a ferromagnetic supercell of 72 atoms that repeats every 9.9 Å.", "In the compound the chemical potential of Ti is at most its element's, and wherever it is lower, the vacancy costs less by as much.", "The remaining notes are on the crystal's structure and ground state.", "r²SCAN can give a metal moments that are too large, or that the real one lacks, and can choose the wrong order."], "caution": "The crystal's structure or ground state is in some doubt; see the notes after the results.", "structure": {"cell": {"a": 6.064, "b": 3.732, "c": 6.822}, "sites": [["Ti", "4c", 0.0109, 0.25, 0.1922], ["Co", "4c", 0.1498, 0.25, 0.5626], ["Si", "4c", 0.276, 0.25, 0.8856]], "relaxed_in": "r²SCAN", "starting_structure": "a calculated one from the Materials Project"}, "values": {"formation_energy_with_its_atom_put_in_its_element_eV": 3.82, "the_same_with_no_atom_moved_eV": 4.13, "element_as": "ω-Ti (space group P6/mmm, lower in r²SCAN than its usual form)", "change_of_net_moment_muB": -3.8}, "ground_state": {"method": "r²SCAN", "program": "dft", "energy_above_hull_meV_per_atom": 0, "magnetic_order": "ferromagnetic"}, "notes_on_the_results": {"notes": ["Relaxing moves the nearest atoms: 5 Si by 0.14 Å inwards on average; 6 Co by 0.05 Å outwards on average.", "A learned potential (PET-OMat) gave DFT its first guess, and found no other low minimum by pushing the atoms around this vacancy.", "The remaining notes are on the crystal's structure and ground state.", "Learned potentials relaxed some other structures of this formula and put them higher, and DFT didn't calculate them, so one may still be lower."]}, "run_times": {"this_property": ["The learned potential PET-OMat, relaxations of a supercell with a vacancy (71 atoms, 1 defect position): 28 s on 16 vCPUs (AMD EPYC).", "r²SCAN relaxation in a fixed cell (71 atoms, 18 k-points, spin-polarised, 5 steps): 2.5 min on 16 vCPUs (AMD EPYC).", "r²SCAN relaxation in a fixed cell (72 atoms, 18 k-points, spin-polarised, 5 steps): 9 s on one H100 GPU.", "r²SCAN single point, 3 runs (spin-polarised): from 48 s (12 atoms, 108 k-points) to 5.3 min (71 atoms, 18 k-points) on 4 vCPUs, summing to 8.4 min.", "r²SCAN single point (71 atoms, 160 k-points, spin-polarised): 30 min on 16 vCPUs (Intel Xeon).", "Together these used 9.3 vCPU-hours and 9 s of an H100.", "Its runs, timed or not, include those on the perfect crystal, but not any shared ones behind its element's energy."]}}